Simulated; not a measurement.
{"formula": "MgCu4Sn", "space_group": "F-43m", "property": "relaxed structure and formation energy", "method": {"name": "r²SCAN", "program": "dft", "known_error": "On alloys and other crystals with few anions or none in our tests, it missed measured formation enthalpies by 0.05 eV per atom and volumes by 1.5% on average."}, "notes": ["A learned potential took the relaxation's first steps, and DFT finished it. No distortion of lower symmetry was looked for, except any that an order of spins or orbitals brings, so the crystal may be unstable against one.", "The values with spin–orbit coupling rest on a further run, with no atom moved. All the others leave it out.", "The hull is built from a list of measured and predicted phases of these elements, in the same method. Most of those were relaxed by a learned potential and then loosely by DFT, which in a few left the potential's cell as it was.", "In our tests the cohesive energies of 22 transition metals missed by 0.4 eV per atom on average, and a compound carries its elements' errors in proportion.", "The states at the Fermi level are averaged over about 0.1 eV.", "The formation energy is relative to hcp Mg, fcc Cu and grey Sn.", "Our list of phases has no other structure of this formula, so none was compared.", "r²SCAN puts grey tin, the reference for Sn, about 0.1 eV per atom too far below white tin, the metal (against the real difference in Mehl et al., arXiv:2010.07168). So a metal's formation energy can be about 0.1 eV too high for each Sn atom, as our fit to measured intermetallics also finds, with a wide scatter. That changes its energy above the hull only where elemental Sn is a competing phase."], "values": {"formation_energy_eV_per_atom": -0.118, "energy_above_hull_meV_per_atom": 0, "cohesive_energy_eV_per_atom": 3.54, "band_gap_eV": 0.0, "states_at_fermi_level_per_eV_per_atom": 0.14, "unenhanced_sommerfeld_coefficient_mJ_per_K2_per_mol_of_atoms": 0.33, "density_g_per_cm3": 7.73, "volume_Å3_per_atom": 14.22, "magnetic_order": "none", "formation_energy_with_spin_orbit_eV_per_atom": -0.117, "band_gap_with_spin_orbit_eV": 0.0, "states_at_fermi_level_with_spin_orbit_per_eV_per_atom": 0.14, "dimensions_of_bonding": 3, "is_polar": false, "nearest_neighbours_Å": {"Cu–Cu": 2.46, "Cu–Sn": 2.9, "Mg–Cu": 2.9}, "neighbours": {"Mg": "12 Cu at 2.90 Å and 4 Sn at 3.03 Å", "Cu": "6 Cu (3 at 2.46 and 3 at 2.48 Å), 3 Mg at 2.90 Å and 3 Sn at 2.90 Å [icosahedron]", "Sn": "12 Cu at 2.90 Å and 4 Mg at 3.03 Å"}, "lowest_mixture_of_other_formulas": [{"formula": "MgCuSn", "space_group": "F-43m", "share_of_atoms": 0.5, "formation_energy_eV_per_atom": -0.189, "structure_is_from": "the Materials Project"}, {"formula": "Cu", "share_of_atoms": 0.5}], "energy_above_that_mixture_meV_per_atom": -23}, "structure": {"cell": {"a": 6.989}, "sites": [["Mg", "4a", 0, 0, 0], ["Cu", "16e", 0.6255, 0.6255, 0.6255], ["Sn", "4c", 0.25, 0.25, 0.25]], "relaxed_in": "r²SCAN", "before_relaxation": {"source": "a calculated one from the Materials Project", "space_group": "F-43m", "cell": {"a": 6.984}, "sites": [["Mg", "4a", 0, 0, 0], ["Cu", "16e", 0.6255, 0.6255, 0.6255], ["Sn", "4c", 0.25, 0.25, 0.25]]}}, "measured": ["Measured at an unlisted temperature: a = 7.042 Å (Osamura and Murakami, Journal of the Less-Common Metals 60, 311, 1978; COD 1525035). The relaxed volume is 2.2% smaller. Only the cell is compared, since that entry's coordinates are uncertain."], "notes_on_the_results": {"notes": ["The relaxed crystal is itself among the listed phases, one from the Materials Project, and the Materials Project or the COD lists a sample in its space group.", "No lower state came from starting with parallel spins.", "Its electrons could fill whole bands, but these overlap the next by at least 1.38 eV."]}, "run_times": {"relaxation_and_ground_state": ["r²SCAN single point, 5 runs (6 atoms): from 5 s (5×5×5 k-mesh, spin-polarised) to 17 s (7×7×7 k-mesh, spin-polarised, light settings) on 4 vCPUs, summing to 45 s.", "r²SCAN relaxation (6 atoms, 432 k-points, 4 steps): 12 s on 4 vCPUs (AMD EPYC 9R45).", "r²SCAN single point with band energies (6 atoms, 8×8×8 k-mesh, bands at 96 k-points): 20 s on 4 vCPUs (Intel Xeon).", "r²SCAN single point with density of states (6 atoms, 6×6×6 k-mesh, 12×12×12 k-mesh for the density of states): 16 s on 4 vCPUs (Intel Xeon Platinum 8488C).", "r²SCAN+SOC single point with density of states (6 atoms, 6×6×6 k-mesh, 12×12×12 k-mesh for the density of states): 4 s on one H100 GPU.", "Together these used 6.2 vCPU-minutes and 4 s of an H100."]}}